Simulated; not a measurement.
{"formula": "CaRuSb", "space_group": "P4/nmm", "property": "orbital make-up of the electronic states", "method": {"name": "r²SCAN, with Löwdin's projections of the states", "program": "our DFT code", "known_error": "In our tests on 61 crystals, our DFT code and VASP agreed within 0.05 eV on a centre and 1 point on a share nine times in ten, but another choice of orbitals often changes a share by 10 to 60% of itself, and typically moves a centre by 0.1 eV, or by 0.3 for an early metal's d and 0.7 for a metal's p."}, "notes": ["Our DFT code projects the states on free atoms' orbitals, made orthogonal by Löwdin's method, and our own script averages over energy, so counts and shares are approximate.", "A shell's centre is the mean energy of the middle 80% of its filled states, over all its element's atoms, and its marks are the means around their 10% and 90% points. Its count includes its share of the bonds, so a formally empty shell has one too.", "Energies are from the Fermi level, and states are counted down to −12 eV, or −17 for Sb 5s and Sb 5p. A shell may have gaps between its marks, so its centre is a mean and needn't be a level. Weight in a distant band can pull a mark far out, and the centre too.", "Densities of states are of both spins, and are converged to about 5%, except beside narrow peaks and in dips. Those at the Fermi level are averaged over about 0.1 eV, so beside a steep edge they take in its tail.", "The rest of the states lies in shells that aren't named, such as most elements' outer s, or in no orbital, as between the atoms. Most metals' empty p shells aren't projected on, so their neighbours' counts and shares take in part of that weight.", "The empty d shell of Ca is projected on for the shares, and not for the counts.", "The d shell of Ca is wide enough to take in part of the neighbours' states, so its weight at the Fermi level can be too high.", "These states are calculated without spin–orbit coupling, which would split Sb 5p."], "structure": {"origin_choice": 2, "cell": {"a": 4.461, "c": 6.915}, "sites": [["Ca", "2c", 0.25, 0.25, 0.3071], ["Ru", "2a", 0.75, 0.25, 0], ["Sb", "2c", 0.25, 0.25, 0.7929]], "relaxed_in": "r²SCAN", "starting_structure": "a calculated one from the Alexandria database"}, "values": {"filled_shells": {"Ru 4d": {"electrons_per_atom": 7.8, "centre_eV": -2.22, "lower_mark_eV": -4.4, "upper_mark_eV": -0.9}, "Sb 5s": {"electrons_per_atom": 1.6, "centre_eV": -10.27, "lower_mark_eV": -10.8, "upper_mark_eV": -7.4}, "Sb 5p": {"electrons_per_atom": 3.9, "centre_eV": -3.73, "lower_mark_eV": -5.1, "upper_mark_eV": -1.4}}, "states_at_the_fermi_level_per_eV_per_atom": 0.64, "mean_states_per_eV_per_atom_in_ranges_from_the_fermi_level": {"−1.5 to 0 eV": 0.77, "−0.3 to 0 eV": 0.6, "0 to 0.3 eV": 0.59, "0 to 1.5 eV": 0.65}, "shares_at_the_fermi_level_percent": {"Ru 4d": 38, "Ca 3d": 29, "Sb 5p": 17, "Sb 5s": 1, "the rest": 14}, "states_at_the_fermi_level_per_eV_per_atom_of_its_element": {"Ca 3d": 0.56, "Ru 4d": 0.73, "Sb 5s": 0.026, "Sb 5p": 0.33}}, "ground_state": {"method": "r²SCAN", "program": "our DFT code", "energy_above_hull_meV_per_atom": 113, "magnetic_order": "none"}, "notes_on_the_results": {"notes": ["Within 1.5 eV of the Fermi level the density of states, per eV and atom and averaged over about 0.1 eV, is highest (1.69) at the lower end of that range. Within 1.5 eV of the Fermi level it is lowest (0.31) at −0.50 eV."]}, "run_times": {"this_property": ["Our DFT code, r²SCAN single point with density of states, 2 runs (6 atoms, 320 k-points, 2,250-point k-mesh for the density of states): 24 to 32 s each on 4 vCPUs (AMD EPYC).", "Of these, the runs added for the analysis of the shells (methods run: r²SCAN) used 2.1 vCPU-minutes.", "Of these, the runs added for the analysis of the Fermi level (methods run: r²SCAN) used 96 vCPU-seconds.", "A calculation may also rest on runs that weren't added for it."]}}